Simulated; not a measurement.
{"formula": "Rb2Y2ZrSe6", "space_group": "C2/m", "property": "refractive index and optical absorption", "method": {"name": "r²SCAN+rVV10 by independent particles, moved to HSE06's gap, without excitons, local fields, phonons or spin–orbit coupling", "program": "dft", "known_error": "In our tests on 54 crystals with direct gaps over 1.2 eV, it missed the refractive index measured below the gap by 3% on average, while Abbe numbers were about a quarter too high, and absorption near the edge was often only half the measured."}, "notes": ["The onsets share the error of HSE06's gap. In our tests on 150 semiconductors to which it gave 1 to 4 eV, HSE06 missed the measured gap by 0.3 eV on average, and was up to about 1 eV too narrow in ionic ones.", "Coordinates of k are in the reciprocal axes of the conventional cell.", "The remaining notes are on the crystal's structure and ground state.", "The gap in r²SCAN+rVV10 is typically 20 to 30% too narrow, by our tests."], "caution": "Some of these results are doubtful; see the notes after them.", "values": {"refractive_index_at_long_wavelengths": 2.36, "electronic_permittivity": 5.58, "refractive_index_at_589_nm": 2.59, "refractive_index_at_589_nm_by_polarisation": {"perpendicular to the ab plane": 2.38, "along a": 2.69, "along b": 2.7}, "birefringence_at_long_wavelengths": 0.197, "birefringence_at_589_nm": 0.319, "abbe_number": null, "onset_of_direct_absorption_at_1_per_μm_eV": 2.86, "onset_above_band_gap_eV": 0.63, "onset_of_direct_absorption_at_10_per_μm_eV": 2.97, "direct_absorption_at_589_nm_per_μm": 0, "efficiency_of_an_ideal_solar_cell_0.5_μm_thick_by_direct_absorption_percent": 5.0}, "structure": {"cell": {"a": 7.038, "b": 12.133, "c": 8.403, "beta": 106.74}, "sites": [["Rb", "4g", 0, 0.1707, 0], ["Y", "4h", 0, 0.3331, 0.5], ["Zr", "2c", 0, 0, 0.5], ["Se", "4i", 0.2519, 0, 0.3076], ["Se", "8j", 0.2266, 0.1584, 0.6935]], "relaxed_in": "r²SCAN+rVV10", "starting_structure": "a calculated one from the Alexandria database"}, "ground_state": {"method": "r²SCAN+rVV10", "program": "dft", "energy_above_hull_meV_per_atom": 2, "magnetic_order": "none"}, "notes_on_the_results": {"notes": ["Every transition is moved up by 0.53 eV, which makes the least direct gap 2.76 eV, as in HSE06. The band gap in HSE06 is 2.23 eV, and without phonons nothing is absorbed between the two.", "The transition across r²SCAN+rVV10's least direct gap, at the zone-boundary point k = (0, 1, 0), is forbidden or nearly so: its Kane energy 2|p|²/m is under 0.01 eV. The first transition at that point whose mean Kane energy is 1 eV or more lies 0.38 eV higher.", "Some polarisation reaches 1 per μm at 2.83 eV, and at 3.01 eV all of them do, a spread of 0.18 eV. The first polarisation lies along b and the last perpendicular to the ab plane, 90° apart.", "Up to 10 eV, the mean ε₂, smoothed by 0.1 eV, has peaks of 8.9 at 3.3 eV, 5.3 at 4.5 eV and 7.4 at 6.3 eV.", "The mean index rises by 0.2679 from 656 to 486 nm, for an Abbe number of 6.0, which doesn't count, since with phonons the crystal would absorb some of that light across its indirect gap.", "Sunlight (AM1.5G) offers 10.1 mA/cm² above the band gap of 2.23 eV, of which a film 500 nm thick on a mirror, with no reflection at its front, absorbs 2.8 by direct transitions. With only the radiative loss of a perfect absorber with that gap, a film's efficiency would be 5.0%. With so indirect a gap a real film also absorbs with a phonon's help, as silicon does, and could be far more efficient.", "Spin–orbit coupling, which is left out, narrows the least direct gap by 0.13 eV, and may move the onsets by as much."]}, "run_times": {"this_property": ["HSE06 single point with band energies (11 atoms, 30 k-points, bands at 4 k-points): 36 s on 16 vCPUs (Intel Xeon).", "r²SCAN+rVV10 single point with independent-particle optics (11 atoms, 48 k-points, 149 bands, k·p interpolation between the k-points): 2.2 min on 4 vCPUs (Intel Xeon).", "r²SCAN+rVV10 single point with independent-particle optics (11 atoms, 48 k-points, 1 k-point for the optics, 37 empty bands): 50 s on 4 vCPUs (Intel Xeon).", "Together these used 22 vCPU-minutes."]}}